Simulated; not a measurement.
{"material": "amorphous Nb₇₁Te₂₉ oxide", "nominal_atomic_percent": {"Nb": 21.16, "O": 70.19, "Te": 8.64}, "how_its_cells_were_made": "The learned potential PET-MAD-S 1.6 cooled 6 melts of about 104 atoms (starting temperature 3300 to 3900 K) at 73 to 87 K/ps, with its pressure corrected to DFT's, to 45% of their starting temperature, and then to 300 K in a few ps. VASP, in r²SCAN+rVV10 without spin, then relaxed each glass's atoms and volume at 0 K. Springs kept the hot anions from pairing. So fast a quench leaves more disorder than a real glass has, and the composition may really crystallise or unmix.", "cells": 6, "density": {"method": "The volume that VASP's r²SCAN+rVV10 gave after the learned potential's quench.", "known_error": "It was 4% from the measured density (root mean square) in 45 oxide glasses and dense films.", "g_per_cm3": 4.62}, "thermal_conductivity": {"method": "Calculated by the harmonic theory of Allen and Feldman, in r²SCAN+rVV10 without spin, by our plane-wave PAW DFT code. That relaxed each cell's atoms again at its volume, to 0.003 eV/Å, and found its force constants by perturbation theory, at 500 eV and Γ. They were interpolated to 4×4×4 wavevectors, with the long-ranged forces of the Born charges. A mode's diffusivity sums its couplings to the others by the heat flux, and we gave that sum's delta function a Gaussian's standard deviation of 0.97 to 1 meV, which is four spacings of the lower half of the modes. The modes have Bose–Einstein statistics, and the structure is frozen at every temperature. Anharmonicity, the long free paths of sound waves, any electrons' heat and a film's interfaces are left out.", "known_error": "It usually reads low, and it failed its check on films. For about 55 bulk oxide glasses at room temperature, it gave a median 0.8 of the measured value, and 0.65 to 1.1 for eight in ten. About a quarter of those were measured as diffusivities, which we multiplied by our own heat capacities. For 19 oxide and nitride films the median was 0.8 too, but that range was 0.5 to 1.6, and it predicted the changes between one laboratory's films no better than assuming none. In–Zn and In–Ga–Zn oxides read 0.45 to 0.75, and no oxide of Hf or Zr could be checked. Other temperatures are nearly unchecked, and the cold values can be much lower still, as Si₃N₄'s was at 100 K.", "numerical_tests": "In tests on three to fourteen oxide cells each, other k-points, a higher cutoff or HSE06 moved the value at 300 K by under 2%. Twice the atoms moved Al₂O₃'s by 2%, and SiO₂'s by −1 ± 8%. VASP's force constants, with our own sum, agreed within 3% in two cells.", "at_300_k_w_per_m_k": 0.658, "its_standard_error_over_the_cells": 0.02, "by_cell_at_300_k_w_per_m_k": {"1": 0.749, "2": 0.663, "3": 0.678, "4": 0.588, "5": 0.636, "6": 0.637}, "thermal_diffusivity_at_300_k_mm2_per_s": 0.319, "by_temperature_w_per_m_k": {"100 K": 0.345, "150 K": 0.467, "200 K": 0.552, "250 K": 0.613, "300 K": 0.658, "400 K": 0.717, "500 K": 0.751, "600 K": 0.772}}, "minimum_thermal_conductivity": {"method": "Cahill and Pohl's formula, for comparison, with the speeds of sound from Voigt's averages of VASP's r²SCAN+rVV10 elastic constants. For those a learned potential proposed how the ions follow a strain.", "known_error": "For about 75 oxides and nitrides, the value at 300 K was a median 1.0 times the measured one, and 0.7 to 1.6 for eight in ten. Such cells' Young's moduli average about a fifth under the measured ones, so the speeds are probably a tenth low.", "longitudinal_and_transverse_speeds_km_per_s": [4.02, 2.33], "at_300_k_w_per_m_k": 0.74, "at_high_temperature_w_per_m_k": 0.79}, "thermodynamics": {"method": "Our harmonic sums over the same r²SCAN+rVV10 modes of our DFT code, at constant volume.", "known_error": "They weren't checked against measurements. They leave out anharmonicity, expansion, the glass transition and the configurational entropy.", "heat_capacity_j_per_g_k": {"100 K": 0.195, "150 K": 0.287, "200 K": 0.356, "250 K": 0.408, "300 K": 0.447, "400 K": 0.498, "500 K": 0.527, "600 K": 0.546}, "vibrational_entropy_at_300_k_j_per_k_and_mole_of_atoms": 20.7, "zero_point_energy_mev_per_atom": 69.2}, "vibrations": {"method": "Our sums over the same harmonic r²SCAN+rVV10 modes and Allen–Feldman diffusivities of our DFT code, with the cells pooled. A participation ratio is 1 where all atoms share a mode's energy equally.", "known_error": "They weren't checked against measurements. In four cells of various glasses, VASP's wavenumbers agreed within about 5 cm⁻¹ (root mean square). So small a cell describes the lowest band poorly, and overstates a localised mode's participation ratio.", "columns": ["per cent of the modes", "their mean diffusivity in mm²/s", "per cent of the conductivity at 300 K", "their mean participation ratio at Γ", "per cent of the infrared intensity at Γ, by the Born charges of every cell"], "by_wavenumber_per_cm": {"0 to 50": [2.9, 0.665, 8.0, 0.24, 0.3], "50 to 100": [8.2, 0.451, 15.2, 0.29, 1.2], "100 to 150": [8.4, 0.364, 12.4, 0.39, 2.7], "150 to 200": [9.2, 0.337, 12.2, 0.44, 3.9], "200 to 250": [9.3, 0.324, 11.5, 0.44, 6.4], "250 to 300": [8.9, 0.317, 10.2, 0.43, 7.3], "300 to 350": [7.3, 0.277, 6.9, 0.39, 6.1], "350 to 400": [7.2, 0.237, 5.5, 0.36, 5.6], "400 to 450": [6.4, 0.209, 4.1, 0.29, 6.5], "450 to 500": [5.3, 0.165, 2.4, 0.22, 5.4], "500 to 550": [3.8, 0.192, 1.8, 0.18, 9.7], "550 to 600": [3.5, 0.232, 1.8, 0.18, 10.7], "600 to 650": [4.1, 0.258, 2.2, 0.22, 12.2], "650 to 700": [4.0, 0.223, 1.7, 0.21, 9.5], "700 to 750": [1.8, 0.22, 0.7, 0.16, 4.8], "750 to 800": [1.9, 0.35, 1.0, 0.2, 2.8], "800 to 850": [2.5, 0.35, 1.1, 0.23, 2.2], "850 to 900": [2.5, 0.301, 0.8, 0.19, 1.5], "900 to 950": [2.1, 0.173, 0.4, 0.14, 1.0], "950 to 1000": [0.8, 0.048, 0.0, 0.09, 0.2]}}, "dielectric_response": {"method": "Perturbation theory in r²SCAN+rVV10 by our DFT code, on a shifted 2×2×2 mesh, with the ions' part from the harmonic modes at Γ. One soft mode can dominate that part in a cell, so these are medians over every cell.", "known_error": "These weren't themselves checked against measurements. In 356 oxide cells both constants were a median 2% above those of a method in VASP, whose static constant erred by about 25% against measured oxides. That one was 1.6 to 1.8 times too high for five of nine films with much La or Zr, and only 0.4 to 0.6 of the four highest measured constants, those of Nb₂O₅, SrTa₂O₆, LaLuO₃ and a bismuth borate.", "electronic_dielectric_constant": 4.52, "static_dielectric_constant": 27.1, "mean_born_charges_e": {"Nb": 6.27, "O": -2.46, "Te": 4.66}}, "run_times": ["r²SCAN+rVV10 relaxation, perturbation theory with a field and Allen–Feldman sums in our DFT code, 6 runs (104 atoms): 639 to 859 s each on 16 vCPUs (AMD EPYC)."]}